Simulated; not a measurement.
{"material": "amorphous Si₃₈Ba₃₅B₂₇ oxynitride with 19% N", "nominal_atomic_percent": {"B": 11.33, "Ba": 14.68, "N": 11.03, "O": 47.02, "Si": 15.94}, "how_its_cells_were_made": "The learned potential PET-MAD-S 1.6 cooled 6 melts of about 100 atoms (starting temperature 4100 to 4500 K) at 110 to 120 K/ps, with its pressure corrected to DFT's, to 45% of their starting temperature, and then to 300 K in a few ps. VASP, in r²SCAN+rVV10 without spin, then relaxed each glass's atoms and volume at 0 K. Springs kept the hot anions from pairing. So fast a quench leaves more disorder than a real glass has, and the composition may really crystallise or unmix.", "caution": "Some of these results are doubtful; see the notes after them.", "cell": "Number 3 of 6. One cell's values scatter about the glass's.", "atoms_in_the_cell": {"B": 11, "Ba": 15, "N": 11, "O": 47, "Si": 16}, "structure": {"method": "A learned potential's quench, last relaxed in r²SCAN+rVV10 by our DFT code.", "cubic_cell_side_angstrom": 11.565, "positions_angstrom": {"B": [[8.59, 6.72, 4.44], [6.45, 6.74, 5.51], [11.2, 9.58, 1.1], [5.05, 4.65, 5.95], [7.92, 9.17, 10.52], [9.16, 9.94, 0.39], [8.14, 4.59, 8.97], [2.24, 7.28, 9.28], [8.97, 10.77, 9.61], [3.26, 5.24, 3.73], [5.04, 4.65, 0.07]], "Ba": [[1.36, 9.96, 10.1], [5.66, 11.06, 8.94], [3.48, 2.49, 1.69], [11.22, 5.64, 7.67], [8.24, 3.62, 5.85], [6.23, 6.6, 2.07], [2.24, 8.37, 5.95], [9.67, 6.45, 11.37], [1.85, 7.48, 1.65], [9.83, 0.69, 3.33], [2.63, 3.05, 9.14], [11.49, 4.44, 3.41], [10.27, 2.36, 10.36], [5.83, 6.8, 8.59], [4.77, 1.43, 5.75]], "N": [[7.97, 9.76, 9.33], [7.32, 6.2, 4.57], [6.92, 1.61, 10.62], [2.75, 4.11, 4.23], [1.6, 3.15, 6.81], [6.4, 10.71, 6.35], [8.21, 8.87, 0.22], [5.01, 5.97, 11.03], [2.7, 7.75, 10.59], [0.16, 10.68, 4.62], [4.53, 9.12, 4.83]], "O": [[8.9, 2.07, 0.96], [7.64, 10.69, 3.77], [0.21, 4.58, 10.15], [9.21, 10.55, 5.76], [5.76, 9.41, 2.32], [3.67, 6.33, 3.23], [1.02, 3.05, 0.64], [0.8, 10.14, 1.55], [9.12, 7.8, 3.68], [2.91, 5.98, 9.05], [0.17, 5.57, 1.06], [8.26, 5.94, 9.19], [9.49, 10.87, 10.92], [11.35, 10.43, 7.37], [0.3, 7.22, 3.66], [6.78, 2.53, 1.84], [9.98, 10.12, 1.5], [8.26, 4.8, 1.23], [6.63, 7.97, 6.14], [2.5, 5.09, 11.51], [0.48, 0.7, 9.21], [10.87, 1.48, 6.98], [5.09, 2.0, 8.63], [3.1, 9.79, 2.57], [2.58, 0.18, 5.56], [7.86, 1.19, 5.29], [2.8, 0.0, 0.52], [0.51, 1.78, 4.68], [5.37, 6.02, 6.07], [10.81, 8.44, 5.81], [9.08, 3.27, 3.29], [9.48, 0.11, 8.71], [5.02, 4.46, 1.38], [4.65, 9.03, 7.56], [5.74, 3.75, 5.29], [5.13, 11.49, 3.25], [4.9, 3.48, 10.78], [10.78, 3.77, 5.78], [7.16, 11.56, 1.31], [9.17, 3.82, 8.56], [11.27, 8.6, 0.19], [1.69, 5.81, 6.06], [6.83, 4.01, 9.06], [9.76, 6.18, 5.11], [1.36, 7.84, 8.45], [1.88, 0.52, 2.99], [3.91, 4.31, 6.7]], "Si": [[0.2, 2.56, 6.13], [4.51, 9.88, 3.4], [3.41, 6.21, 10.67], [1.34, 0.31, 4.58], [0.91, 4.55, 0.06], [6.54, 10.84, 2.61], [7.33, 1.51, 0.64], [10.56, 7.52, 4.48], [2.41, 4.38, 5.96], [2.18, 10.97, 1.85], [7.71, 11.17, 5.44], [8.25, 3.37, 1.94], [10.77, 10.1, 5.83], [5.53, 9.25, 6.18], [11.01, 0.3, 8.06], [6.01, 2.75, 9.75]]}}, "density": {"method": "The volume that VASP's r²SCAN+rVV10 gave after the learned potential's quench.", "known_error": "It was 4% from the measured density (root mean square) in 45 oxide glasses and dense films.", "g_per_cm3": 3.79}, "thermal_conductivity": {"method": "Calculated by the harmonic theory of Allen and Feldman, in r²SCAN+rVV10 without spin, by our plane-wave PAW DFT code. That relaxed the cell's atoms again at its volume, to 0.003 eV/Å, and found its force constants by perturbation theory, at 500 eV and Γ. They were interpolated to 4×4×4 wavevectors, with the long-ranged forces of the Born charges. A mode's diffusivity sums its couplings to the others by the heat flux, and we gave that sum's delta function a Gaussian's standard deviation of 1.3 meV, which is four spacings of the lower half of the modes. The modes have Bose–Einstein statistics, and the structure is frozen at every temperature. Anharmonicity, the long free paths of sound waves, any electrons' heat and a film's interfaces are left out.", "known_error": "It usually reads low, and it failed its check on films. For about 55 bulk oxide glasses at room temperature, it gave a median 0.8 of the measured value, and 0.65 to 1.1 for eight in ten. About a quarter of those were measured as diffusivities, which we multiplied by our own heat capacities. For 19 oxide and nitride films the median was 0.8 too, but that range was 0.5 to 1.6, and it predicted the changes between one laboratory's films no better than assuming none. In–Zn and In–Ga–Zn oxides read 0.45 to 0.75, and no oxide of Hf or Zr could be checked. Other temperatures are nearly unchecked, and the cold values can be much lower still, as Si₃N₄'s was at 100 K.", "cautions": ["Some of these results are doubtful; see the notes after them."], "at_300_k_w_per_m_k": 0.421, "along_x_y_and_z_at_300_k_w_per_m_k": [0.467, 0.412, 0.382], "by_temperature_w_per_m_k": {"100 K": 0.275, "150 K": 0.333, "200 K": 0.372, "250 K": 0.399, "300 K": 0.421, "400 K": 0.45, "500 K": 0.469, "600 K": 0.482}, "notes_on_the_results": {"cautions": ["In this cell, some interpolated modes away from Γ are imaginary, and are left out."]}}, "dielectric_response": {"method": "Perturbation theory in r²SCAN+rVV10 by our DFT code, on a shifted 2×2×2 mesh, with the ions' part from the harmonic modes at Γ. One soft mode can dominate that part in a cell.", "known_error": "These weren't themselves checked against measurements. In 356 oxide cells both constants were a median 2% above those of a method in VASP, whose static constant erred by about 25% against measured oxides. That one was 1.6 to 1.8 times too high for five of nine films with much La or Zr, and only 0.4 to 0.6 of the four highest measured constants, those of Nb₂O₅, SrTa₂O₆, LaLuO₃ and a bismuth borate.", "electronic_dielectric_constant": 2.88, "static_dielectric_constant": 10.8, "mean_born_charges_e": {"B": 1.85, "Ba": 2.64, "N": -2.04, "O": -1.81, "Si": 2.99}}, "notes_on_the_results": {"caution": ["In this cell, as last relaxed in r²SCAN+rVV10 by our DFT code, boron has only two neighbours within 2 Å at 2 of 11 sites. The learned potential's fast quench often leaves such atoms, which a real glass needn't have. In r²SCAN+rVV10, cells with them typically have a harmonic mode at 1,800 to 2,100 cm⁻¹, which cells without them lack."]}, "run_times": ["r²SCAN+rVV10 relaxation, perturbation theory with a field and Allen–Feldman sums in our DFT code (100 atoms): 459 s on 16 vCPUs (AMD EPYC)."]}